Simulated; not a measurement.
{"formula": "SrCa2Pd", "space_group": "Pnma", "property": "orbital make-up of the electronic states", "method": {"name": "r²SCAN, with Löwdin's projections of the states", "program": "our DFT code", "known_error": "In our tests on 61 crystals, our DFT code and VASP agreed within 0.05 eV on a centre and 1 point on a share nine times in ten, but another choice of orbitals often changes a share by 10 to 60% of itself, and typically moves a centre by 0.1 eV, or by 0.3 for an early metal's d and 0.7 for a metal's p."}, "notes": ["Our DFT code projects the states on free atoms' orbitals, made orthogonal by Löwdin's method, and our own script averages over energy, so counts and shares are approximate.", "A shell's centre is the mean energy of the middle 80% of its filled states, over all its element's atoms, and its marks are the means around their 10% and 90% points. Its count includes its share of the bonds, so a formally empty shell has one too.", "Energies are from the Fermi level, and states are counted down to −12 eV. A shell may have gaps between its marks, so its centre is a mean and needn't be a level. Weight in a distant band can pull a mark far out, and the centre too.", "Densities of states are of both spins, and are converged to about 5%, except beside narrow peaks and in dips. Those at the Fermi level are averaged over about 0.1 eV, so beside a steep edge they take in its tail.", "The rest of the states lies in shells that aren't named, such as most elements' outer s, or in no orbital, as between the atoms. Most metals' empty p shells aren't projected on, so their neighbours' counts and shares take in part of that weight.", "The empty d shells of Sr and Ca are projected on for the shares, and not for the counts.", "The d shells of Sr and Ca are wide enough to take in part of the neighbours' states, so their weight at the Fermi level can be too high."], "values": {"filled_shells": {"Pd 4d": {"electrons_per_atom": 9.7, "centre_eV": -2.89, "lower_mark_eV": -3.1, "upper_mark_eV": -2.7}}, "states_at_the_fermi_level_per_eV_per_atom": 0.53, "mean_states_per_eV_per_atom_in_ranges_from_the_fermi_level": {"−1.5 to 0 eV": 0.52, "−0.3 to 0 eV": 0.59, "0 to 0.3 eV": 0.67, "0 to 1.5 eV": 1.06}, "shares_at_the_fermi_level_percent": {"Ca 3d": 35, "Sr 4d": 29, "Pd 4d": 3, "the rest": 33}, "states_at_the_fermi_level_per_eV_per_atom_of_its_element": {"Sr 4d": 0.61, "Ca 3d": 0.37, "Pd 4d": 0.067}}, "structure": {"cell": {"a": 7.901, "b": 10.145, "c": 6.754}, "sites": [["Sr", "4c", 0.0407, 0.25, 0.1381], ["Ca", "8d", 0.1684, 0.0699, 0.6623], ["Pd", "4c", 0.3828, 0.25, 0.9264]], "relaxed_in": "r²SCAN", "starting_structure": "a calculated one from the Alexandria database"}, "ground_state": {"method": "r²SCAN", "program": "our DFT code", "energy_above_hull_meV_per_atom": 26, "magnetic_order": "none"}, "notes_on_the_results": {"notes": ["Within 1.5 eV of the Fermi level the density of states, per eV and atom and averaged over about 0.1 eV, is highest (1.52) at +0.85 eV. Within 1.5 eV of the Fermi level it is lowest (0.39) at the lower end of that range."]}, "run_times": {"this_property": ["Our DFT code, r²SCAN single point with density of states, 2 runs (16 atoms, 120 k-points, 630-point k-mesh for the density of states): 80 s to 2.1 min each on 16 vCPUs (Intel Xeon).", "Of these, the runs added for the analysis of the shells (methods run: r²SCAN) used 21 vCPU-minutes.", "Of these, the runs added for the analysis of the Fermi level (methods run: r²SCAN) used 34 vCPU-minutes.", "A calculation may also rest on runs that weren't added for it."]}}